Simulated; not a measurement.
{"formula": "CuSbS2", "space_group": "Pnma", "property": "relaxed structure and ground state", "method": {"name": "rev-vdW-DF2", "program": "VASP 6.6.1", "in_general": "The crystal is relaxed with density functional theory in VASP, a plane-wave PAW code, using rev-vdW-DF2, a nonlocal van der Waals functional, with spin. DFT starts from a learned potential's guess (PET-MAD or PET-OMat) where that lies near the starting structure, and from the starting structure too where the guess goes far. A few collinear magnetic orders are tried wherever a moment survives, and the relaxation keeps the starting symmetry unless such an order lowers it. All this is at 0 K, for perfectly ordered crystals, without zero-point energy, spin–orbit coupling or a Hubbard U. VASP gives the energies, forces and stresses, and our own optimiser moves the atoms and the cell, with the stress corrected for the finite cutoff."}, "values": {"volume_Å3_per_atom": 20.87, "density_g_per_cm3": 4.96, "formation_energy_eV_per_atom": -0.299, "band_gap_eV": 0.74, "least_direct_gap_eV": 0.88, "magnetic_order": "none"}, "structure": {"cell": {"a": 6.09, "b": 3.807, "c": 14.401}, "sites": [["Cu", "4c", 0.2481, 0.25, 0.1727], ["Sb", "4c", 0.2736, 0.25, 0.9388], ["S", "4c", 0.1237, 0.25, 0.3228], ["S", "4c", 0.3749, 0.25, 0.597]], "relaxed_in": "rev-vdW-DF2", "starting_structure": "a measured one from the Crystallography Open Database", "before_relaxation": {"space_group": "Pnma", "cell": {"a": 6.016, "b": 3.797, "c": 14.499}, "sites": [["Cu", "4c", 0.2463, 0.25, 0.1721], ["Sb", "4c", 0.2755, 0.25, 0.9364], ["S", "4c", 0.131, 0.25, 0.3213], ["S", "4c", 0.376, 0.25, 0.596]]}}, "measured": ["Measured at an unlisted temperature: a = 6.016 Å, b = 3.797 Å and c = 14.499 Å (Razmara et al., Mineralogical Magazine, 1997; COD 9009503). The relaxed volume is 0.8% larger. In the measured cell, the relaxed fractional coordinates put every atom within 0.05 Å of its measured place."], "notes_on_the_results": {"notes": ["Relaxed CuSbS₂: space group Pnma, 16 atoms in the primitive cell, 20.87 Å³ per atom, 4.96 g/cm³", "Neighbours: Cu has 4 S (2 at 2.29 and 2 at 2.32 Å) [CuS₄ tetrahedron]. Sb has 5 S (1 at 2.48, 2 at 2.61 and 2 at 3.10 Å) [1 more S at 3.70 Å]. S1 has 2 Cu at 2.29 Å (111° apart) and 2 Sb at 2.61 Å. S2 has 2 Cu at 2.32 Å and 3 Sb (1 at 2.48 and 2 at 3.10 Å). The shortest Cu–Sb distance is 3.37 Å, Cu–Cu 3.77 Å and Sb–Sb 3.79 Å.", "The strongest bonds, judged by their lengths, form layers, and the shortest contact between those is Sb–S at 3.10 Å. The longer bonds between the layers would make it count as three-dimensional if all were about 0.1 Å shorter, so calling it layered says little about how firmly the layers hold.", "Formation energy: −0.299 eV per atom, from fcc Cu (space group Fm-3m), rhombohedral Sb (space group R-3m) and orthorhombic S₈ (space group Fddd).", "Magnetism: no moments survive from a start with parallel spins.", "Band gap (rev-vdW-DF2): 0.74 eV, indirect, from Γ to a point near k = (0.5, 0.46, 0.5). The least direct gap is 0.88 eV, at a point near k = (0.14, 0, 0). Here k is in the reciprocal axes of the conventional cell."]}, "run_times": {"this_calculation": ["VASP, rev-vdW-DF2 single point, 2 runs (16 atoms): 65 s (16 k-points, spin-polarised, light settings) and 1.9 min (96 k-points) on 32 vCPUs.", "The learned potential PET-OMat, finite-difference Hessian to precondition DFT's relaxation, 2 runs (16 atoms): 9 to 10 s each on 4 vCPUs (AMD EPYC).", "VASP, rev-vdW-DF2 relaxation, 2 runs (16 atoms): 4.0 min (72 k-points, 3 steps) and 5.7 min (30 k-points, 5 steps) on 32 vCPUs.", "VASP, rev-vdW-DF2 single point with band energies (16 atoms, 72 k-points, bands at 139 k-points): 5.2 min on 32 vCPUs (Intel Xeon).", "Together these used 9.6 vCPU-hours."]}}